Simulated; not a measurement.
{"formula": "Ca(OH)Cl", "space_group": "P6_3mc", "property": "surface energy and band edges", "of": {"face": "(2 0 -2 1)", "terminations": ["Cl, with O at 0.14 Å, H (out of HCl) at 0.30 Å, Ca (out of CaH) at 1.13 Å and Ca at 1.40 Å beneath it as cut", "H (out of CaH), with O at 0.16 Å, Cl (out of HCl) at 0.85 Å and Ca at 1.37 Å beneath it as cut"]}, "method": {"name": "r²SCAN on a slab", "program": "dft"}, "notes": ["The cut isn't flat, but goes round some atoms.", "The cut breaks 6.5 Ca–Cl (2.87 to 3.10 Å) and 5.2 Ca–O (2.33 Å) bonds per nm², besides 6.5 H–Cl (2.68 Å) contacts, for the two new faces together.", "The slab's two sides differ, so its energy and stress are their means, and any pair of numbers is in the order of the terminations.", "The slab is bare and stoichiometric. A learned potential (PET-OMat) chose its cut.", "The remaining notes are on the crystal's structure and ground state.", "The gap in r²SCAN is typically 20 to 30% too narrow, by our tests."], "caution": "Some of these results are doubtful; see the notes after them.", "values": {"mean_surface_energy_J_per_m2": null, "ionisation_energy_eV": null, "electron_affinity_eV": null}, "structure": {"cell": {"a": 3.866, "c": 9.81}, "sites": [["Ca", "2b", "1/3", "2/3", 0], ["O", "2a", 0, 0, 0.0667], ["H", "2a", 0, 0, 0.1652], ["Cl", "2b", "1/3", "2/3", 0.3164]], "relaxed_in": "r²SCAN", "starting_structure": "a calculated one from the Materials Project", "slab": {"atoms": 88, "thickness_A": 18.2, "surface_cell": {"a": 3.87, "b": 20.0, "gamma": 84.5}}}, "ground_state": {"method": "r²SCAN", "program": "dft", "energy_above_hull_meV_per_atom": 0, "magnetic_order": "none"}, "notes_on_the_results": {"notes": ["As cut, the slab has an electric field inside, from a polar cut or from charge that passes between its sides, and it wasn't relaxed. Another termination of this face needn't have one. Such a field tilts a slab's levels, and makes its energy depend on its thickness. So its figures are unreliable, and none is given as a value."], "on_the_method": {"known_error": "None applies, since it gives no value."}}, "run_times": {"this_property": ["The learned potential PET-OMat, first guess at the structure, which DFT may not use (8 atoms): 7 s on 4 vCPUs (AMD EPYC).", "The learned potential PET-OMat, screening and relaxations of candidate slabs, 5 runs (at most 128 atoms): from 70 s (1 face) to 13 min (13 faces) on 16 vCPUs (AMD EPYC), summing to 24 min.", "r²SCAN relaxation in a fixed cell, 4 runs (cell with vacuum): from 20 s (48 atoms, 6 k-points, 5 steps) to 54 s (48 atoms, 10 k-points, 6 steps) on 16 vCPUs (Intel Xeon), summing to 2.5 min.", "r²SCAN single point, 10 runs: from 11 s (8 atoms, 117 k-points) to 2.2 min (8 atoms, 1,680 k-points) on 4 vCPUs (Intel Xeon), summing to 8.1 min.", "r²SCAN single point, 14 runs: from 25 s (48 atoms, 9 k-points, cell with vacuum) to 9.0 min (88 atoms, 42 k-points, cell with vacuum) on 16 vCPUs, summing to 40 min.", "r²SCAN single point with band energies, 2 runs (cell with vacuum): 85 s (48 atoms, 18 k-points, bands at 21 k-points) and 93 s (72 atoms, 9 k-points, bands at 14 k-points) on 16 vCPUs (Intel Xeon).", "r²SCAN single point with band energies, 2 runs (8 atoms, bands at 1 k-point): 7 s (50 k-points) and 7 s (81 k-points) on 4 vCPUs (Intel Xeon).", "HSE06 single point with band energies (8 atoms, 50 k-points, bands at 1 k-point): 11 s on 16 vCPUs (Intel Xeon).", "HSE06 single point, 2 runs (cell with vacuum): 66 s (48 atoms, 4 k-points) and 72 s (32 atoms, 8 k-points) on 16 vCPUs (Intel Xeon).", "Together these used 20 vCPU-hours.", "These runs were for 7 cuts of its faces together."]}}